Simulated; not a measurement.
{"material": "amorphous Sn₀.₉Hf₀.₁O₁.₂₂N₀.₅₂ on GaN", "family": "amorphous insulators on GaN and silicon carbide", "design": {"channel": "GaN", "host": "Sn", "guest": "Hf", "share": 0.1, "nitrogen": 0.3}, "what": "one periodic stack of amorphous Sn₀.₉Hf₀.₁O₁.₂₂N₀.₅₂ and GaN(0001), with two interfaces", "formula": "Ga120Hf4Sn38H18N144O57", "method": "Quenched from the melt with the learned potential PET-MAD, and partly relaxed in r²SCAN with the channel's inner planes held. The barriers use this stack's line-up, HSE06 edges for the channel, and dielectric-dependent PBE0 edges for the vibrating glass. The channel is two mirrored halves, whose backs are capped with hydrogen and face each other across a gap.", "check_against_measurements": {"summary": "Barriers for holes were compared with 18 photoemission values from three groups, mostly of simple oxides on GaN. A change of insulator within one group's values was 0.63 eV off, against 1.03 eV for predicting no change, but among the metal oxides alone it was hardly better than predicting no change. Barriers for electrons failed the same check (1.6 eV off, no better than no change), and oxynitrides, the interface's own dipole and the other properties are unchecked.", "properties": {"barrier for holes": {"bar": "missed, with an error in a change of 0.63 eV, where 0.5 was allowed and predicting no change gives 1.03", "least_change_taken_as_resolved": "0.65 eV"}}, "failed": {"barrier for electrons": "an error in a change of 1.63 eV, against a bar of 0.50 and 1.60 for predicting no change"}}, "caveats": ["The hybrid's gaps of these glasses can miss those of real films by about 2 eV either way. Silica's is 9.9 eV against a measured 8.9 (Afanas'ev and Stesmans, 2000), and MgO's barriers on GaN are 2.3 eV for holes and 0.1 for electrons, against a measured 1.2 and 2.8 (Supardan and colleagues, 2019)."], "caution": "Some of these results are doubtful; see the notes after them.", "quench_ps": 13.8, "barriers_ev": {"electrons": -0.403, "holes": -0.249}, "r2scan_gap_at_one_k_point_ev": 0.677, "largest_force_left_ev_angstrom": 0.565, "structure_from_learned_potential": {"lattice_angstrom": [[9.567, 5.524, 0.0], [-9.567, 5.524, 0.0], [0.0, 0.0, 46.952]], "sites_fractional": [["Ga", 0.0071, 0.5078, 0.5957], ["Ga", 0.1748, 0.8397, 0.5994], ["Ga", 0.0077, 0.0062, 0.597], ["Ga", 0.1732, 0.3382, 0.597], ["Ga", 0.337, 0.6698, 0.598], ["Ga", 0.3418, 0.1736, 0.5964], ["Ga", 0.5081, 0.5079, 0.5988], ["Ga", 0.6713, 0.837, 0.596], ["Ga", 0.5036, 0.0042, 0.5965], ["Ga", 0.6737, 0.3419, 0.5973], ["Ga", 0.8392, 0.6733, 0.5969], ["Ga", 0.8398, 0.1716, 0.5954], ["N", 0.1725, 0.6735, 0.5839], ["N", 0.3382, 0.0058, 0.5836], ["N", 0.1735, 0.1723, 0.584], ["N", 0.3391, 0.5029, 0.5842], ["N", 0.5041, 0.8373, 0.5841], ["N", 0.5065, 0.3409, 0.584], ["N", 0.6719, 0.671, 0.5835], ["N", 0.8398, 0.0049, 0.5836], ["N", 0.6726, 0.1722, 0.584], ["N", 0.8401, 0.507, 0.5834], ["N", 0.0072, 0.8397, 0.5847], ["N", 0.0067, 0.3387, 0.5839], ["Ga", 0.1679, 0.6683, 0.5424], ["Ga", 0.3333, 0.0002, 0.5422], ["Ga", 0.1676, 0.1674, 0.5421], ["Ga", 0.3346, 0.5006, 0.5425], ["Ga", 0.5001, 0.8335, 0.5423], ["Ga", 0.5009, 0.3347, 0.5423], ["Ga", 0.667, 0.6664, 0.5421], ["Ga", 0.8342, 0.0002, 0.5418], ["Ga", 0.667, 0.1674, 0.5421], ["Ga", 0.8339, 0.5008, 0.5419], ["Ga", 0.0014, 0.834, 0.5426], ["Ga", 0.0012, 0.3343, 0.5418], ["N", 0.0, 0.5, 0.5286], ["N", 0.1667, 0.8333, 0.5286], ["N", 0.0, 0.0, 0.5286], ["N", 0.1667, 0.3333, 0.5286], ["N", 0.3333, 0.6667, 0.5286], ["N", 0.3333, 0.1667, 0.5286], ["N", 0.5, 0.5, 0.5286], ["N", 0.6667, 0.8333, 0.5286], ["N", 0.5, 0.0, 0.5286], ["N", 0.6667, 0.3333, 0.5286], ["N", 0.8333, 0.6667, 0.5286], ["N", 0.8333, 0.1667, 0.5286], ["Ga", 0.0, 0.5, 0.4869], ["Ga", 0.1667, 0.8333, 0.4869], ["Ga", 0.0, 0.0, 0.4869], ["Ga", 0.1667, 0.3333, 0.4869], ["Ga", 0.3333, 0.6667, 0.4869], ["Ga", 0.3333, 0.1667, 0.4869], ["Ga", 0.5, 0.5, 0.4869], ["Ga", 0.6667, 0.8333, 0.4869], ["Ga", 0.5, 0.0, 0.4869], ["Ga", 0.6667, 0.3333, 0.4869], ["Ga", 0.8333, 0.6667, 0.4869], ["Ga", 0.8333, 0.1667, 0.4869], ["N", 0.1667, 0.6667, 0.4733], ["N", 0.3333, 1.0, 0.4733], ["N", 0.1667, 0.1667, 0.4733], ["N", 0.3333, 0.5, 0.4733], ["N", 0.5, 0.8333, 0.4733], ["N", 0.5, 0.3333, 0.4733], ["N", 0.6667, 0.6667, 0.4733], ["N", 0.8333, 1.0, 0.4733], ["N", 0.6667, 0.1667, 0.4733], ["N", 0.8333, 0.5, 0.4733], ["N", 0.0, 0.8333, 0.4733], ["N", 1.0, 0.3333, 0.4733], ["Ga", 0.1667, 0.6667, 0.4316], ["Ga", 0.3333, 1.0, 0.4316], ["Ga", 0.1667, 0.1667, 0.4316], ["Ga", 0.3333, 0.5, 0.4316], ["Ga", 0.5, 0.8333, 0.4316], ["Ga", 0.5, 0.3333, 0.4316], ["Ga", 0.6667, 0.6667, 0.4316], ["Ga", 0.8333, 1.0, 0.4316], ["Ga", 0.6667, 0.1667, 0.4316], ["Ga", 0.8333, 0.5, 0.4316], ["Ga", 0.0, 0.8333, 0.4316], ["Ga", 1.0, 0.3333, 0.4316], ["N", 0.0, 0.5, 0.418], ["N", 0.1667, 0.8333, 0.418], ["N", 0.0, 0.0, 0.418], ["N", 0.1667, 0.3333, 0.418], ["N", 0.3333, 0.6667, 0.418], ["N", 0.3333, 0.1667, 0.418], ["N", 0.5, 0.5, 0.418], ["N", 0.6667, 0.8333, 0.418], ["N", 0.5, 0.0, 0.418], ["N", 0.6667, 0.3333, 0.418], ["N", 0.8333, 0.6667, 0.418], ["N", 0.8333, 0.1667, 0.418], ["Ga", 0.0, 0.5, 0.3763], ["Ga", 0.1667, 0.8333, 0.3763], ["Ga", 0.0, 0.0, 0.3763], ["Ga", 0.1667, 0.3333, 0.3763], ["Ga", 0.3333, 0.6667, 0.3763], ["Ga", 0.3333, 0.1667, 0.3763], ["Ga", 0.5, 0.5, 0.3763], ["Ga", 0.6667, 0.8333, 0.3763], ["Ga", 0.5, 0.0, 0.3763], ["Ga", 0.6667, 0.3333, 0.3763], ["Ga", 0.8333, 0.6667, 0.3763], ["Ga", 0.8333, 0.1667, 0.3763], ["N", 0.1667, 0.6667, 0.3627], ["N", 0.3333, 1.0, 0.3627], ["N", 0.1667, 0.1667, 0.3627], ["N", 0.3333, 0.5, 0.3627], ["N", 0.5, 0.8333, 0.3627], ["N", 0.5, 0.3333, 0.3627], ["N", 0.6667, 0.6667, 0.3627], ["N", 0.8333, 1.0, 0.3627], ["N", 0.6667, 0.1667, 0.3627], ["N", 0.8333, 0.5, 0.3627], ["N", 0.0, 0.8333, 0.3627], ["N", 1.0, 0.3333, 0.3627], ["H", 0.3333, 1.0, 0.341], ["H", 0.1667, 0.1667, 0.341], ["H", 0.3333, 0.5, 0.341], ["H", 0.5, 0.8333, 0.341], ["H", 0.6667, 0.6667, 0.341], ["H", 0.6667, 0.1667, 0.341], ["H", 0.8333, 0.5, 0.341], ["H", 0.0, 0.8333, 0.341], ["H", 1.0, 0.3333, 0.341], ["Ga", 0.9965, 0.4934, 0.9991], ["Ga", 0.1654, 0.8289, 0.9994], ["Ga", 0.9988, 0.9956, 0.9999], ["Ga", 0.1628, 0.3332, 0.0006], ["Ga", 0.331, 0.6623, 0.9981], ["Ga", 0.3379, 0.164, 0.0009], ["Ga", 0.4955, 0.4909, 0.002], ["Ga", 0.6643, 0.8281, 0.0001], ["Ga", 0.5007, 0.9992, 0.9992], ["Ga", 0.6676, 0.3328, 0.0009], ["Ga", 0.829, 0.6638, 0.0006], ["Ga", 0.8306, 0.1586, 0.0029], ["N", 0.164, 0.6617, 0.0127], ["N", 0.3314, 0.9941, 0.0134], ["N", 0.1671, 0.1649, 0.0125], ["N", 0.3286, 0.4974, 0.0142], ["N", 0.498, 0.8309, 0.0133], ["N", 0.4996, 0.3277, 0.0153], ["N", 0.6625, 0.6616, 0.0145], ["N", 0.8329, 0.9924, 0.0145], ["N", 0.6656, 0.1633, 0.0143], ["N", 0.8349, 0.4999, 0.014], ["N", 0.0013, 0.8317, 0.0136], ["N", 0.9958, 0.3297, 0.0142], ["Ga", 0.1667, 0.6659, 0.0545], ["Ga", 0.3332, 0.9987, 0.055], ["Ga", 0.1668, 0.1665, 0.0548], ["Ga", 0.3327, 0.5005, 0.0553], ["Ga", 0.4996, 0.8329, 0.0547], ["Ga", 0.5001, 0.3327, 0.056], ["Ga", 0.6664, 0.6664, 0.0555], ["Ga", 0.8332, 0.9983, 0.0557], ["Ga", 0.6658, 0.166, 0.0555], ["Ga", 0.834, 0.5002, 0.0552], ["Ga", 0.0007, 0.8332, 0.0551], ["Ga", 0.9998, 0.3338, 0.0556], ["N", 0.0, 0.5, 0.0689], ["N", 0.1667, 0.8333, 0.0689], ["N", 0.0, 0.0, 0.0689], ["N", 0.1667, 0.3333, 0.0689], ["N", 0.3333, 0.6667, 0.0689], ["N", 0.3333, 0.1667, 0.0689], ["N", 0.5, 0.5, 0.0689], ["N", 0.6667, 0.8333, 0.0689], ["N", 0.5, 0.0, 0.0689], ["N", 0.6667, 0.3333, 0.0689], ["N", 0.8333, 0.6667, 0.0689], ["N", 0.8333, 0.1667, 0.0689], ["Ga", 0.0, 0.5, 0.1106], ["Ga", 0.1667, 0.8333, 0.1106], ["Ga", 0.0, 0.0, 0.1106], ["Ga", 0.1667, 0.3333, 0.1106], ["Ga", 0.3333, 0.6667, 0.1106], ["Ga", 0.3333, 0.1667, 0.1106], ["Ga", 0.5, 0.5, 0.1106], ["Ga", 0.6667, 0.8333, 0.1106], ["Ga", 0.5, 0.0, 0.1106], ["Ga", 0.6667, 0.3333, 0.1106], ["Ga", 0.8333, 0.6667, 0.1106], ["Ga", 0.8333, 0.1667, 0.1106], ["N", 0.1667, 0.6667, 0.1243], ["N", 0.3333, 1.0, 0.1243], ["N", 0.1667, 0.1667, 0.1243], ["N", 0.3333, 0.5, 0.1243], ["N", 0.5, 0.8333, 0.1243], ["N", 0.5, 0.3333, 0.1243], ["N", 0.6667, 0.6667, 0.1243], ["N", 0.8333, 1.0, 0.1243], ["N", 0.6667, 0.1667, 0.1243], ["N", 0.8333, 0.5, 0.1243], ["N", 0.0, 0.8333, 0.1243], ["N", 1.0, 0.3333, 0.1243], ["Ga", 0.1667, 0.6667, 0.1659], ["Ga", 0.3333, 1.0, 0.1659], ["Ga", 0.1667, 0.1667, 0.1659], ["Ga", 0.3333, 0.5, 0.1659], ["Ga", 0.5, 0.8333, 0.1659], ["Ga", 0.5, 0.3333, 0.1659], ["Ga", 0.6667, 0.6667, 0.1659], ["Ga", 0.8333, 1.0, 0.1659], ["Ga", 0.6667, 0.1667, 0.1659], ["Ga", 0.8333, 0.5, 0.1659], ["Ga", 0.0, 0.8333, 0.1659], ["Ga", 1.0, 0.3333, 0.1659], ["N", 0.0, 0.5, 0.1796], ["N", 0.1667, 0.8333, 0.1796], ["N", 0.0, 0.0, 0.1796], ["N", 0.1667, 0.3333, 0.1796], ["N", 0.3333, 0.6667, 0.1796], ["N", 0.3333, 0.1667, 0.1796], ["N", 0.5, 0.5, 0.1796], ["N", 0.6667, 0.8333, 0.1796], ["N", 0.5, 0.0, 0.1796], ["N", 0.6667, 0.3333, 0.1796], ["N", 0.8333, 0.6667, 0.1796], ["N", 0.8333, 0.1667, 0.1796], ["Ga", 0.0, 0.5, 0.2213], ["Ga", 0.1667, 0.8333, 0.2213], ["Ga", 0.0, 0.0, 0.2213], ["Ga", 0.1667, 0.3333, 0.2213], ["Ga", 0.3333, 0.6667, 0.2213], ["Ga", 0.3333, 0.1667, 0.2213], ["Ga", 0.5, 0.5, 0.2213], ["Ga", 0.6667, 0.8333, 0.2213], ["Ga", 0.5, 0.0, 0.2213], ["Ga", 0.6667, 0.3333, 0.2213], ["Ga", 0.8333, 0.6667, 0.2213], ["Ga", 0.8333, 0.1667, 0.2213], ["N", 0.1667, 0.6667, 0.2349], ["N", 0.3333, 1.0, 0.2349], ["N", 0.1667, 0.1667, 0.2349], ["N", 0.3333, 0.5, 0.2349], ["N", 0.5, 0.8333, 0.2349], ["N", 0.5, 0.3333, 0.2349], ["N", 0.6667, 0.6667, 0.2349], ["N", 0.8333, 1.0, 0.2349], ["N", 0.6667, 0.1667, 0.2349], ["N", 0.8333, 0.5, 0.2349], ["N", 0.0, 0.8333, 0.2349], ["N", 1.0, 0.3333, 0.2349], ["H", 0.3333, 1.0, 0.2566], ["H", 0.1667, 0.1667, 0.2566], ["H", 0.3333, 0.5, 0.2566], ["H", 0.5, 0.8333, 0.2566], ["H", 0.6667, 0.6667, 0.2566], ["H", 0.6667, 0.1667, 0.2566], ["H", 0.8333, 0.5, 0.2566], ["H", 0.0, 0.8333, 0.2566], ["H", 1.0, 0.3333, 0.2566], ["Sn", 0.5184, 0.3538, 0.6635], ["N", 0.7686, 0.3362, 0.7376], ["O", 0.1644, 0.8072, 0.9578], ["O", 0.1026, 0.5906, 0.8481], ["Sn", 0.8413, 0.0031, 0.6588], ["O", 0.6644, 0.3337, 0.7967], ["O", 0.7597, 0.9501, 0.7295], ["O", 0.8367, 0.1328, 0.9638], ["O", 0.2803, 0.2825, 0.9122], ["O", 0.8789, 0.9331, 0.7849], ["Sn", 0.9778, 0.6398, 0.9424], ["Sn", 0.6927, 0.6876, 0.6635], ["N", 0.6646, 0.681, 0.8515], ["N", 0.8678, 0.0128, 0.8399], ["Sn", 0.8271, 0.3137, 0.7776], ["N", 0.9994, 0.4835, 0.9573], ["Hf", 0.9913, 0.0979, 0.8804], ["O", 0.1654, 0.3331, 0.6386], ["Sn", 0.8544, 0.5234, 0.6599], ["N", 0.5046, 0.0108, 0.9582], ["O", 0.1916, 0.8519, 0.6378], ["O", 0.9827, 0.4872, 0.7976], ["O", 0.3587, 0.8478, 0.688], ["Hf", 0.4291, 0.9376, 0.8747], ["O", 0.9166, 0.1865, 0.7641], ["Sn", 0.3438, 0.8296, 0.9378], ["O", 0.3381, 0.3537, 0.6811], ["O", 0.1341, 0.1367, 0.7428], ["N", 0.0128, 0.8067, 0.8386], ["O", 0.8482, 0.1737, 0.637], ["Sn", 0.3643, 0.5419, 0.6619], ["O", 0.3466, 0.1835, 0.6373], ["Sn", 0.4977, 0.6732, 0.8233], ["O", 0.0057, 0.2466, 0.9043], ["Sn", 0.3006, 0.3234, 0.8273], ["Sn", 0.3788, 0.8383, 0.7701], ["O", 0.3279, 0.5124, 0.8405], ["O", 0.3261, 0.0266, 0.7794], ["N", 0.1027, 0.3923, 0.733], ["Sn", 0.9374, 0.2999, 0.9382], ["N", 0.8138, 0.9462, 0.9051], ["N", 0.9754, 0.6262, 0.6964], ["N", 0.5241, 0.8346, 0.8495], ["Sn", 0.1819, 0.1757, 0.9454], ["O", 0.1337, 0.3326, 0.8078], ["O", 0.3258, 0.6564, 0.6363], ["Sn", 0.6304, 0.5091, 0.8794], ["N", 0.7758, 0.4625, 0.8605], ["O", 0.1885, 0.5222, 0.6851], ["N", 0.0731, 0.4628, 0.7432], ["Sn", 0.301, 0.1856, 0.7656], ["O", 0.0172, 0.0411, 0.6369], ["Hf", 0.0261, 0.3691, 0.6626], ["O", 0.2173, 0.7406, 0.7437], ["N", 0.8374, 0.6751, 0.9608], ["Sn", 0.8238, 0.7941, 0.8213], ["O", 0.3502, 0.6459, 0.7918], ["Sn", 0.3378, 0.9948, 0.662], ["Sn", 0.958, 0.1091, 0.7284], ["Sn", 0.1831, 0.1711, 0.6629], ["O", 0.41, 0.0671, 0.9052], ["O", 0.0115, 0.9957, 0.9587], ["O", 0.6753, 0.3442, 0.9627], ["O", 0.5445, 0.3281, 0.9038], ["Sn", 0.6787, 0.8514, 0.7659], ["O", 0.2347, 0.7952, 0.8974], ["Sn", 0.4905, 0.6264, 0.9438], ["O", 0.2607, 0.8016, 0.8069], ["O", 0.1225, 0.3043, 0.9614], ["N", 0.3359, 0.6613, 0.9573], ["N", 0.61, 0.6374, 0.9096], ["Sn", 0.2036, 0.9422, 0.815], ["O", 0.5137, 0.0001, 0.7369], ["Sn", 0.6753, 0.18, 0.6577], ["O", 0.6976, 0.8424, 0.6352], ["Sn", 0.5441, 0.8719, 0.7062], ["O", 0.589, 0.938, 0.7906], ["O", 0.4933, 0.7643, 0.7436], ["O", 0.9996, 0.4959, 0.636], ["Sn", 0.1759, 0.5375, 0.8151], ["O", 0.8405, 0.6718, 0.6369], ["Sn", 0.0964, 0.8433, 0.8806], ["O", 0.0041, 0.173, 0.6862], ["Hf", 0.3411, 0.192, 0.885], ["O", 0.1094, 0.0165, 0.8981], ["O", 0.3383, 0.1561, 0.961], ["Sn", 0.9764, 0.1327, 0.8027], ["N", 0.6825, 0.3524, 0.6377], ["O", 0.8255, 0.6239, 0.802], ["O", 0.1701, 0.1139, 0.804], ["Sn", 0.1766, 0.6925, 0.7033], ["N", 0.6894, 0.5161, 0.6872], ["Sn", 0.6307, 0.7983, 0.8836], ["O", 0.7314, 0.1934, 0.9205], ["O", 0.5249, 0.6978, 0.6857], ["Sn", 0.9302, 0.5799, 0.832], ["Sn", 0.6388, 0.5023, 0.7766], ["O", 0.8487, 0.3317, 0.6801], ["O", 0.8277, 0.2049, 0.812], ["Sn", 0.5685, 0.194, 0.7256], ["Sn", 0.6781, 0.022, 0.8301], ["O", 0.2088, 0.0356, 0.6854], ["O", 0.5075, 0.0244, 0.6361], ["N", 0.6358, 0.6894, 0.7923], ["N", 0.5132, 0.8717, 0.9079], ["N", 0.666, 0.8231, 0.9592], ["Sn", 0.5526, 0.2046, 0.9357], ["N", 0.5767, 0.1047, 0.8506], ["O", 0.9386, 0.7176, 0.9065], ["N", 0.5158, 0.1749, 0.6835], ["O", 0.177, 0.1968, 0.8582], ["N", 0.5208, 0.5219, 0.6401], ["Sn", 0.6226, 0.2951, 0.8391], ["Sn", 0.831, 0.8207, 0.9365], ["O", 0.2797, 0.9931, 0.8562], ["O", 0.8342, 0.8579, 0.6841], ["O", 0.6878, 0.0265, 0.6812], ["O", 0.4685, 0.2834, 0.7416], ["Sn", 0.8042, 0.5402, 0.7247], ["Sn", 0.6727, 0.9961, 0.9372], ["O", 0.4098, 0.3653, 0.7897], ["O", 0.4651, 0.4631, 0.9641], ["N", 0.465, 0.3359, 0.8518]]}, "structure_after_r2scan": {"lattice_angstrom": [[9.567, 5.524, 0.0], [-9.567, 5.524, 0.0], [0.0, 0.0, 46.952]], "sites_fractional": [["Ga", 0.0048, 0.5059, 0.5956], ["Ga", 0.173, 0.839, 0.599], ["Ga", 0.0055, 0.0051, 0.5963], ["Ga", 0.1724, 0.3395, 0.5965], ["Ga", 0.3354, 0.6694, 0.5981], ["Ga", 0.3397, 0.1731, 0.5961], ["Ga", 0.5062, 0.5078, 0.5987], ["Ga", 0.6705, 0.8367, 0.5961], ["Ga", 0.5015, 0.0036, 0.5967], ["Ga", 0.6716, 0.3404, 0.5973], ["Ga", 0.8375, 0.6724, 0.5968], ["Ga", 0.837, 0.1702, 0.5952], ["N", 0.1708, 0.6724, 0.5837], ["N", 0.3369, 0.0055, 0.5833], ["N", 0.1723, 0.1726, 0.5835], ["N", 0.3387, 0.5041, 0.5836], ["N", 0.503, 0.8373, 0.5841], ["N", 0.5051, 0.3406, 0.5838], ["N", 0.6707, 0.6708, 0.5832], ["N", 0.8378, 0.0042, 0.583], ["N", 0.6701, 0.1713, 0.5836], ["N", 0.838, 0.5057, 0.5831], ["N", 0.0056, 0.8384, 0.5842], ["N", 0.0045, 0.3373, 0.5834], ["Ga", 0.1677, 0.6681, 0.5425], ["Ga", 0.3333, 0.0003, 0.5422], ["Ga", 0.1676, 0.1676, 0.5421], ["Ga", 0.3346, 0.5009, 0.5424], ["Ga", 0.5, 0.8336, 0.5425], ["Ga", 0.5008, 0.3349, 0.5424], ["Ga", 0.6668, 0.6665, 0.5421], ["Ga", 0.8338, 0.0002, 0.5418], ["Ga", 0.6666, 0.1673, 0.5422], ["Ga", 0.8336, 0.5007, 0.542], ["Ga", 0.0011, 0.8337, 0.5426], ["Ga", 0.0009, 0.334, 0.5419], ["N", 0.0, 0.5, 0.5286], ["N", 0.1667, 0.8333, 0.5286], ["N", 0.0, 0.0, 0.5286], ["N", 0.1667, 0.3333, 0.5286], ["N", 0.3333, 0.6667, 0.5286], ["N", 0.3333, 0.1667, 0.5286], ["N", 0.5, 0.5, 0.5286], ["N", 0.6667, 0.8333, 0.5286], ["N", 0.5, 0.0, 0.5286], ["N", 0.6667, 0.3333, 0.5286], ["N", 0.8333, 0.6667, 0.5286], ["N", 0.8333, 0.1667, 0.5286], ["Ga", 0.0, 0.5, 0.4869], ["Ga", 0.1667, 0.8333, 0.4869], ["Ga", 0.0, 0.0, 0.4869], ["Ga", 0.1667, 0.3333, 0.4869], ["Ga", 0.3333, 0.6667, 0.4869], ["Ga", 0.3333, 0.1667, 0.4869], ["Ga", 0.5, 0.5, 0.4869], ["Ga", 0.6667, 0.8333, 0.4869], ["Ga", 0.5, 0.0, 0.4869], ["Ga", 0.6667, 0.3333, 0.4869], ["Ga", 0.8333, 0.6667, 0.4869], ["Ga", 0.8333, 0.1667, 0.4869], ["N", 0.1667, 0.6667, 0.4733], ["N", 0.3333, 1.0, 0.4733], ["N", 0.1667, 0.1667, 0.4733], ["N", 0.3333, 0.5, 0.4733], ["N", 0.5, 0.8333, 0.4733], ["N", 0.5, 0.3333, 0.4733], ["N", 0.6667, 0.6667, 0.4733], ["N", 0.8333, 1.0, 0.4733], ["N", 0.6667, 0.1667, 0.4733], ["N", 0.8333, 0.5, 0.4733], ["N", 0.0, 0.8333, 0.4733], ["N", 1.0, 0.3333, 0.4733], ["Ga", 0.1667, 0.6667, 0.4316], ["Ga", 0.3333, 1.0, 0.4316], ["Ga", 0.1667, 0.1667, 0.4316], ["Ga", 0.3333, 0.5, 0.4316], ["Ga", 0.5, 0.8333, 0.4316], ["Ga", 0.5, 0.3333, 0.4316], ["Ga", 0.6667, 0.6667, 0.4316], ["Ga", 0.8333, 1.0, 0.4316], ["Ga", 0.6667, 0.1667, 0.4316], ["Ga", 0.8333, 0.5, 0.4316], ["Ga", 0.0, 0.8333, 0.4316], ["Ga", 1.0, 0.3333, 0.4316], ["N", 0.0, 0.5, 0.418], ["N", 0.1667, 0.8333, 0.418], ["N", 0.0, 0.0, 0.418], ["N", 0.1667, 0.3333, 0.418], ["N", 0.3333, 0.6667, 0.418], ["N", 0.3333, 0.1667, 0.418], ["N", 0.5, 0.5, 0.418], ["N", 0.6667, 0.8333, 0.418], ["N", 0.5, 0.0, 0.418], ["N", 0.6667, 0.3333, 0.418], ["N", 0.8333, 0.6667, 0.418], ["N", 0.8333, 0.1667, 0.418], ["Ga", 0.0, 0.5, 0.3763], ["Ga", 0.1667, 0.8333, 0.3763], ["Ga", 0.0, 0.0, 0.3763], ["Ga", 0.1667, 0.3333, 0.3763], ["Ga", 0.3333, 0.6667, 0.3763], ["Ga", 0.3333, 0.1667, 0.3763], ["Ga", 0.5, 0.5, 0.3763], ["Ga", 0.6667, 0.8333, 0.3763], ["Ga", 0.5, 0.0, 0.3763], ["Ga", 0.6667, 0.3333, 0.3763], ["Ga", 0.8333, 0.6667, 0.3763], ["Ga", 0.8333, 0.1667, 0.3763], ["N", 0.1667, 0.6667, 0.3627], ["N", 0.3333, 1.0, 0.3627], ["N", 0.1667, 0.1667, 0.3627], ["N", 0.3333, 0.5, 0.3627], ["N", 0.5, 0.8333, 0.3627], ["N", 0.5, 0.3333, 0.3627], ["N", 0.6667, 0.6667, 0.3627], ["N", 0.8333, 1.0, 0.3627], ["N", 0.6667, 0.1667, 0.3627], ["N", 0.8333, 0.5, 0.3627], ["N", 0.0, 0.8333, 0.3627], ["N", 1.0, 0.3333, 0.3627], ["H", 0.3333, 1.0, 0.341], ["H", 0.1667, 0.1667, 0.341], ["H", 0.3333, 0.5, 0.341], ["H", 0.5, 0.8333, 0.341], ["H", 0.6667, 0.6667, 0.341], ["H", 0.6667, 0.1667, 0.341], ["H", 0.8333, 0.5, 0.341], ["H", 0.0, 0.8333, 0.341], ["H", 1.0, 0.3333, 0.341], ["Ga", 0.9932, 0.4909, 0.9989], ["Ga", 0.1603, 0.827, 0.9999], ["Ga", 0.9941, 0.9931, 0.0004], ["Ga", 0.1593, 0.3313, 0.0002], ["Ga", 0.3261, 0.6609, 0.9987], ["Ga", 0.3332, 0.1622, 0.0009], ["Ga", 0.4914, 0.4888, 0.0024], ["Ga", 0.659, 0.8261, 0.0005], ["Ga", 0.4958, 0.9973, 0.9995], ["Ga", 0.6638, 0.3312, 0.0006], ["Ga", 0.8246, 0.6623, 0.0013], ["Ga", 0.8271, 0.1569, 0.0026], ["N", 0.1594, 0.6599, 0.013], ["N", 0.327, 0.9926, 0.0135], ["N", 0.1631, 0.163, 0.0126], ["N", 0.3244, 0.4956, 0.0143], ["N", 0.4937, 0.8296, 0.0136], ["N", 0.4961, 0.3256, 0.0152], ["N", 0.6581, 0.6599, 0.0147], ["N", 0.8289, 0.991, 0.0145], ["N", 0.6625, 0.1621, 0.0141], ["N", 0.8315, 0.4977, 0.0138], ["N", 0.9972, 0.83, 0.014], ["N", 0.9925, 0.3276, 0.0141], ["Ga", 0.166, 0.6656, 0.0548], ["Ga", 0.3327, 0.9987, 0.0552], ["Ga", 0.1664, 0.1665, 0.0549], ["Ga", 0.332, 0.5001, 0.0554], ["Ga", 0.499, 0.8329, 0.0549], ["Ga", 0.4999, 0.3324, 0.056], ["Ga", 0.6658, 0.6662, 0.0557], ["Ga", 0.8328, 0.9983, 0.0558], ["Ga", 0.6655, 0.166, 0.0554], ["Ga", 0.8336, 0.4998, 0.0552], ["Ga", 0.0002, 0.8331, 0.0554], ["Ga", 0.9995, 0.3336, 0.0555], ["N", 0.0, 0.5, 0.0689], ["N", 0.1667, 0.8333, 0.0689], ["N", 0.0, 0.0, 0.0689], ["N", 0.1667, 0.3333, 0.0689], ["N", 0.3333, 0.6667, 0.0689], ["N", 0.3333, 0.1667, 0.0689], ["N", 0.5, 0.5, 0.0689], ["N", 0.6667, 0.8333, 0.0689], ["N", 0.5, 0.0, 0.0689], ["N", 0.6667, 0.3333, 0.0689], ["N", 0.8333, 0.6667, 0.0689], ["N", 0.8333, 0.1667, 0.0689], ["Ga", 0.0, 0.5, 0.1106], ["Ga", 0.1667, 0.8333, 0.1106], ["Ga", 0.0, 0.0, 0.1106], ["Ga", 0.1667, 0.3333, 0.1106], ["Ga", 0.3333, 0.6667, 0.1106], ["Ga", 0.3333, 0.1667, 0.1106], ["Ga", 0.5, 0.5, 0.1106], ["Ga", 0.6667, 0.8333, 0.1106], ["Ga", 0.5, 0.0, 0.1106], ["Ga", 0.6667, 0.3333, 0.1106], ["Ga", 0.8333, 0.6667, 0.1106], ["Ga", 0.8333, 0.1667, 0.1106], ["N", 0.1667, 0.6667, 0.1243], ["N", 0.3333, 1.0, 0.1243], ["N", 0.1667, 0.1667, 0.1243], ["N", 0.3333, 0.5, 0.1243], ["N", 0.5, 0.8333, 0.1243], ["N", 0.5, 0.3333, 0.1243], ["N", 0.6667, 0.6667, 0.1243], ["N", 0.8333, 1.0, 0.1243], ["N", 0.6667, 0.1667, 0.1243], ["N", 0.8333, 0.5, 0.1243], ["N", 0.0, 0.8333, 0.1243], ["N", 1.0, 0.3333, 0.1243], ["Ga", 0.1667, 0.6667, 0.1659], ["Ga", 0.3333, 1.0, 0.1659], ["Ga", 0.1667, 0.1667, 0.1659], ["Ga", 0.3333, 0.5, 0.1659], ["Ga", 0.5, 0.8333, 0.1659], ["Ga", 0.5, 0.3333, 0.1659], ["Ga", 0.6667, 0.6667, 0.1659], ["Ga", 0.8333, 1.0, 0.1659], ["Ga", 0.6667, 0.1667, 0.1659], ["Ga", 0.8333, 0.5, 0.1659], ["Ga", 0.0, 0.8333, 0.1659], ["Ga", 1.0, 0.3333, 0.1659], ["N", 0.0, 0.5, 0.1796], ["N", 0.1667, 0.8333, 0.1796], ["N", 0.0, 0.0, 0.1796], ["N", 0.1667, 0.3333, 0.1796], ["N", 0.3333, 0.6667, 0.1796], ["N", 0.3333, 0.1667, 0.1796], ["N", 0.5, 0.5, 0.1796], ["N", 0.6667, 0.8333, 0.1796], ["N", 0.5, 0.0, 0.1796], ["N", 0.6667, 0.3333, 0.1796], ["N", 0.8333, 0.6667, 0.1796], ["N", 0.8333, 0.1667, 0.1796], ["Ga", 0.0, 0.5, 0.2213], ["Ga", 0.1667, 0.8333, 0.2213], ["Ga", 0.0, 0.0, 0.2213], ["Ga", 0.1667, 0.3333, 0.2213], ["Ga", 0.3333, 0.6667, 0.2213], ["Ga", 0.3333, 0.1667, 0.2213], ["Ga", 0.5, 0.5, 0.2213], ["Ga", 0.6667, 0.8333, 0.2213], ["Ga", 0.5, 0.0, 0.2213], ["Ga", 0.6667, 0.3333, 0.2213], ["Ga", 0.8333, 0.6667, 0.2213], ["Ga", 0.8333, 0.1667, 0.2213], ["N", 0.1667, 0.6667, 0.2349], ["N", 0.3333, 1.0, 0.2349], ["N", 0.1667, 0.1667, 0.2349], ["N", 0.3333, 0.5, 0.2349], ["N", 0.5, 0.8333, 0.2349], ["N", 0.5, 0.3333, 0.2349], ["N", 0.6667, 0.6667, 0.2349], ["N", 0.8333, 1.0, 0.2349], ["N", 0.6667, 0.1667, 0.2349], ["N", 0.8333, 0.5, 0.2349], ["N", 0.0, 0.8333, 0.2349], ["N", 1.0, 0.3333, 0.2349], ["H", 0.3333, 1.0, 0.2566], ["H", 0.1667, 0.1667, 0.2566], ["H", 0.3333, 0.5, 0.2566], ["H", 0.5, 0.8333, 0.2566], ["H", 0.6667, 0.6667, 0.2566], ["H", 0.6667, 0.1667, 0.2566], ["H", 0.8333, 0.5, 0.2566], ["H", 0.0, 0.8333, 0.2566], ["H", 1.0, 0.3333, 0.2566], ["Sn", 0.5169, 0.3554, 0.6636], ["N", 0.7425, 0.3488, 0.7396], ["O", 0.1524, 0.8014, 0.9588], ["O", 0.069, 0.5656, 0.8493], ["Sn", 0.8414, 0.0059, 0.6588], ["O", 0.6421, 0.3194, 0.7983], ["O", 0.7097, 0.9008, 0.7312], ["O", 0.8248, 0.1289, 0.9634], ["O", 0.2648, 0.2744, 0.9127], ["O", 0.8319, 0.9109, 0.7863], ["Sn", 0.9662, 0.6341, 0.943], ["Sn", 0.6886, 0.6876, 0.6634], ["N", 0.6387, 0.6659, 0.8531], ["N", 0.8429, 0.9991, 0.8409], ["Sn", 0.8022, 0.2997, 0.7764], ["N", 0.9897, 0.4774, 0.9568], ["Hf", 0.9677, 0.0851, 0.8797], ["O", 0.1721, 0.345, 0.6368], ["Sn", 0.8487, 0.5182, 0.6593], ["N", 0.4926, 0.0046, 0.9586], ["O", 0.1902, 0.8528, 0.6371], ["O", 0.9559, 0.4697, 0.7977], ["O", 0.3513, 0.8446, 0.6877], ["Hf", 0.41, 0.9265, 0.8752], ["O", 0.8938, 0.1827, 0.7623], ["Sn", 0.3298, 0.824, 0.9381], ["O", 0.3357, 0.3521, 0.68], ["O", 0.0803, 0.0963, 0.7559], ["N", 0.9838, 0.7904, 0.841], ["O", 0.8359, 0.1677, 0.6357], ["Sn", 0.3594, 0.5388, 0.6615], ["O", 0.3433, 0.184, 0.6364], ["Sn", 0.4644, 0.6544, 0.8259], ["O", 0.9844, 0.2366, 0.9033], ["Sn", 0.2718, 0.3011, 0.828], ["Sn", 0.3405, 0.8247, 0.7706], ["O", 0.2969, 0.4896, 0.8421], ["O", 0.311, 0.0061, 0.7827], ["N", 0.2018, 0.4094, 0.7402], ["Sn", 0.9202, 0.2934, 0.9371], ["N", 0.7953, 0.9358, 0.9062], ["N", 0.9746, 0.623, 0.6932], ["N", 0.5005, 0.8211, 0.851], ["Sn", 0.1676, 0.166, 0.9455], ["O", 0.1033, 0.3096, 0.81], ["O", 0.3247, 0.6575, 0.6362], ["Sn", 0.6077, 0.4958, 0.8799], ["N", 0.7512, 0.4502, 0.8607], ["O", 0.1856, 0.5176, 0.6858], ["N", 0.1316, 0.4464, 0.7472], ["Sn", 0.2716, 0.1548, 0.767], ["O", 0.0138, 0.0376, 0.6352], ["Hf", 0.0231, 0.3662, 0.6631], ["O", 0.1845, 0.7386, 0.7428], ["N", 0.8267, 0.6694, 0.9616], ["Sn", 0.7926, 0.7779, 0.8218], ["O", 0.3181, 0.6293, 0.7947], ["Sn", 0.3327, 0.9937, 0.6622], ["Sn", 0.9243, 0.077, 0.7273], ["Sn", 0.1788, 0.1721, 0.6613], ["O", 0.3902, 0.0545, 0.9064], ["O", 0.9989, 0.9883, 0.9593], ["O", 0.6652, 0.3381, 0.9623], ["O", 0.5244, 0.3154, 0.9044], ["Sn", 0.6252, 0.8161, 0.7675], ["O", 0.2136, 0.7821, 0.8992], ["Sn", 0.4762, 0.6192, 0.9445], ["O", 0.2035, 0.7659, 0.8055], ["O", 0.112, 0.2969, 0.9614], ["N", 0.323, 0.6557, 0.9579], ["N", 0.5924, 0.6274, 0.9105], ["Sn", 0.1703, 0.9187, 0.8166], ["O", 0.5018, 0.9971, 0.736], ["Sn", 0.6702, 0.1752, 0.6584], ["O", 0.6985, 0.8432, 0.6349], ["Sn", 0.5341, 0.8663, 0.7076], ["O", 0.5472, 0.9169, 0.7918], ["O", 0.4422, 0.7455, 0.7445], ["O", 0.9924, 0.4889, 0.635], ["Sn", 0.1423, 0.5134, 0.8161], ["O", 0.8341, 0.6672, 0.6361], ["Sn", 0.075, 0.8296, 0.8816], ["O", 0.0123, 0.1842, 0.6783], ["Hf", 0.32, 0.1781, 0.8857], ["O", 0.0879, 0.003, 0.8993], ["O", 0.3281, 0.1511, 0.961], ["Sn", 0.9511, 0.1148, 0.7985], ["N", 0.6773, 0.3475, 0.6376], ["O", 0.8046, 0.6172, 0.8021], ["O", 0.1453, 0.087, 0.8084], ["Sn", 0.17, 0.6875, 0.7024], ["N", 0.6887, 0.5194, 0.6864], ["Sn", 0.6133, 0.7885, 0.8844], ["O", 0.7145, 0.1857, 0.9203], ["O", 0.5169, 0.6939, 0.6858], ["Sn", 0.9043, 0.5674, 0.8317], ["Sn", 0.6054, 0.4807, 0.7757], ["O", 0.8439, 0.3265, 0.6799], ["O", 0.7982, 0.1838, 0.8108], ["Sn", 0.5548, 0.1921, 0.7257], ["Sn", 0.6541, 0.0077, 0.8299], ["O", 0.2004, 0.0342, 0.6839], ["O", 0.5019, 0.0242, 0.6359], ["N", 0.5993, 0.6679, 0.7954], ["N", 0.4967, 0.8631, 0.9087], ["N", 0.6533, 0.8169, 0.9598], ["Sn", 0.535, 0.1957, 0.9364], ["N", 0.5546, 0.0909, 0.8517], ["O", 0.9189, 0.7025, 0.9073], ["N", 0.5101, 0.1738, 0.6829], ["O", 0.157, 0.1828, 0.8604], ["N", 0.5177, 0.5227, 0.6395], ["Sn", 0.5993, 0.2805, 0.8395], ["Sn", 0.8163, 0.8126, 0.9373], ["O", 0.2574, 0.9739, 0.8572], ["O", 0.8323, 0.8583, 0.6836], ["O", 0.6805, 0.0193, 0.6811], ["O", 0.4099, 0.2347, 0.7372], ["Sn", 0.8215, 0.5807, 0.7247], ["Sn", 0.6585, 0.989, 0.9373], ["O", 0.3752, 0.3318, 0.791], ["O", 0.455, 0.4576, 0.9648], ["N", 0.4409, 0.3206, 0.8526]]}, "definitions": "The barrier for holes is the channel's valence edge less the insulator's, and that for electrons is the insulator's conduction edge less the channel's. By our own rule, the glass's valence edge passes over one filled level for every 20 anions, which in oxides usually puts it 0.2 to 0.7 eV under the highest, and with nitrogen can put it further. Its conduction edge passes over up to as many empty levels that are spread over fewer than ten atoms.", "notes_on_the_results": {"known_limit": "Against 12 measured cases on GaN and SiC, ten of this method's conduction edges were within about 0.8 eV, as often high as low. MgO's was about 3 eV too low, and that of an oxide of Al and Ti 1.5 eV too high. So a change in the barrier for electrons between insulators was no better than predicting none. "}, "run_times": ["r²SCAN and HSE06 on the channel's crystal (4 atoms): 11 s on 16 vCPUs (Intel Xeon).", "melt, quench and vibrations of the glass with PET-MAD, 6 runs (112 atoms): 2,591 to 2,926 s each on 4 vCPUs (AMD EPYC).", "r²SCAN relaxation of the glass in the DFT code, 6 runs (112 atoms): 140 to 654 s each on 16 vCPUs (AMD EPYC, Intel Xeon).", "levels of the glass in the DFT code, once with HSE06 and twice with dielectric-dependent PBE0, 5 runs (112 atoms): 381 to 610 s each on 16 vCPUs (AMD EPYC, Intel Xeon).", "melt and quench of the insulator on the channel with PET-MAD, 10 runs (291 atoms): 1,044 to 2,365 s each on 16 vCPUs (AMD EPYC).", "r²SCAN relaxation of the stack in the DFT code, 10 runs (381 atoms): 440 to 945 s each on 16 vCPUs (AMD EPYC, Intel Xeon)."]}